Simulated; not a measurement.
{"formula": "YAg7Al5", "space_group": "Imm2", "property": "Bader charges", "method": {"name": "r²SCAN, with Bader's analysis of the density", "program": "our DFT code", "known_error": "In our tests on over 100 crystals, our DFT code's and VASP's mean charges of an element differed by 0.01 e in the median, and by about 0.3 e at most, in perchlorates, where our DFT code's match a calculation with all the electrons."}, "notes": ["Sites are numbered by element in the order of the structure's list, and are given only where an element's atoms differ by 0.05 e or more.", "A Bader charge is not an oxidation state: in a salt it's usually smaller, and in an alloy it also counts how the atoms share the space.", "Our own script averages the atoms' charges, and gives any maximum of the density on a bond between two like atoms of a non-metal or metalloid to those atoms.", "Electrons between the atoms, as in an electride, count as an atom's unless the density has a maximum there."], "values": {"mean_charges_e": {"Y": 1.71, "Ag": -0.83, "Al": 0.81}, "charges_of_unlike_sites_e": {"Ag1": -0.76, "Ag2": -0.53, "Ag3": -0.95, "Ag4": -1.11, "Ag5": -0.66, "Al1": 0.51, "Al2": 0.89}, "mean_basin_volumes_Å3": {"Y": 16.3, "Ag": 21.3, "Al": 12.1}}, "structure": {"cell": {"a": 5.354, "b": 9.263, "c": 9.129}, "sites": [["Y", "2a", 0, 0, 0], ["Ag", "2a", 0, 0, 0.3362], ["Ag", "2a", 0, 0, 0.6521], ["Ag", "2b", 0, 0.5, 0.2781], ["Ag", "4d", 0, 0.2939, 0.5061], ["Ag", "4d", 0, 0.3446, 0.9951], ["Al", "2b", 0, 0.5, 0.7237], ["Al", "8e", 0.2488, 0.2547, 0.252]], "relaxed_in": "r²SCAN", "starting_structure": "a calculated one from the Open Quantum Materials Database"}, "ground_state": {"method": "r²SCAN", "program": "our DFT code", "energy_above_hull_meV_per_atom": 0, "magnetic_order": "none"}, "run_times": {"this_property": ["Our DFT code, r²SCAN single point with Bader charges (13 atoms, 384 k-points): 19 s on 16 vCPUs (AMD EPYC)."]}}